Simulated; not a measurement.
{"formula": "C6H9ClN2O6P2", "space_group": "P-1", "property": "orbital make-up of the electronic states", "method": {"name": "r²SCAN+rVV10, with Löwdin's projections of the states", "program": "our DFT code", "known_error": "In our tests on 61 crystals, our DFT code and VASP agreed within 0.05 eV on a centre and 1 point on a share nine times in ten, but another choice of orbitals often changes a share by 10 to 60% of itself, and typically moves a centre by 0.1 eV, or by 0.3 for an early metal's d and 0.7 for a metal's p."}, "notes": ["Our DFT code projects the states on free atoms' orbitals, made orthogonal by Löwdin's method, and our own script averages over energy, so counts and shares are approximate.", "A shell's centre is the mean energy of the middle 80% of its filled states, over all its element's atoms, and its marks are the means around their 10% and 90% points. Its count includes its share of the bonds, so a formally empty shell has one too.", "Energies are from the valence-band top, and states are counted down to −12 eV. A shell may have gaps between its marks, so its centre is a mean and needn't be a level. Weight in a distant band can pull a mark far out, and the centre too.", "The shares of the highest filled and the lowest empty state are means over any states that are degenerate with them. Those within 0.3 eV can differ, since a flatter band nearby can outweigh that state.", "The rest of the states lies in shells that aren't named, such as most elements' outer s, or in no orbital, as between the atoms.", "The remaining notes are on the crystal's structure and ground state.", "The gap in r²SCAN+rVV10 is typically 20 to 30% too narrow, by our tests."], "caution": "Some of these results are doubtful; see the notes after them.", "structure": {"cell": {"a": 7.573, "b": 8.508, "c": 8.99, "alpha": 110.61, "beta": 102.37, "gamma": 94.63}, "sites": [["C", "2i", 0.0546, 0.2838, 0.2515], ["C", "2i", 0.1962, 0.9753, 0.4501], ["C", "2i", 0.1935, 0.1284, 0.4228], ["C", "2i", 0.3175, 0.2711, 0.5433], ["C", "2i", 0.4139, 0.11, 0.7071], ["C", "2i", 0.427, 0.2613, 0.6831], ["H", "2i", 0.003, 0.0185, 0.2004], ["H", "2i", 0.0919, 0.3972, 0.366], ["H", "2i", 0.1852, 0.5099, 0.9547], ["H", "2i", 0.2331, 0.9842, 1.0153], ["H", "2i", 0.2867, 0.8639, 0.6173], ["H", "2i", 0.329, 0.3912, 0.5272], ["H", "2i", 0.4888, 0.0922, 0.8148], ["H", "2i", 0.5109, 0.3111, 0.2537], ["H", "2i", 0.4783, 0.628, 0.2261], ["P", "2i", 0.1858, 0.717, 0.8402], ["P", "2i", 0.2142, 0.309, 0.1299], ["O", "2i", 0.1693, 0.4516, 0.0755], ["O", "2i", 0.2057, 0.5456, 0.8561], ["O", "2i", 0.2082, 0.138, -0.0031], ["O", "2i", 0.2403, 0.8601, 0.0146], ["O", "2i", 0.2955, 0.7437, 0.7267], ["O", "2i", 0.4003, 0.3669, 0.2679], ["N", "2i", 0.0709, 0.1321, 0.2896], ["N", "2i", 0.3004, 0.9731, 0.5895], ["Cl", "2i", 0.0689, 0.7867, 0.3115]], "relaxed_in": "r²SCAN+rVV10", "starting_structure": "a measured one from the Crystallography Open Database"}, "values": {"filled_shells": {"C 2p": {"electrons_per_atom": 2.7, "centre_eV": -5.7, "lower_mark_eV": -9.9, "upper_mark_eV": -1.7}, "H 1s": {"electrons_per_atom": 0.5, "centre_eV": -7.35, "lower_mark_eV": -10.7, "upper_mark_eV": -4.1}, "P 3p": {"electrons_per_atom": 1.3, "centre_eV": -6.42, "lower_mark_eV": -9.4, "upper_mark_eV": -3.5}, "O 2p": {"electrons_per_atom": 5.0, "centre_eV": -4.0, "lower_mark_eV": -8.6, "upper_mark_eV": -1.9}, "N 2p": {"electrons_per_atom": 3.4, "centre_eV": -6.42, "lower_mark_eV": -10.6, "upper_mark_eV": -1.2}, "Cl 3p": {"electrons_per_atom": 4.9, "centre_eV": -4.04, "lower_mark_eV": -7.4, "upper_mark_eV": -2.2}}, "shares_within_0.3_eV_of_the_valence_band_top_percent": {"C 2p": 43, "N 2p": 36, "O 2p": 8, "Cl 3p": 6, "P 3p": 2, "H 1s": 1, "the rest": 4}, "shares_within_0.3_eV_of_the_conduction_band_bottom_percent": {"C 2p": 68, "N 2p": 23, "Cl 3p": 4, "the rest": 5}, "shares_of_the_highest_filled_state_percent": {"C 2p": 41, "N 2p": 34, "O 2p": 10, "Cl 3p": 8, "P 3p": 2, "H 1s": 1, "the rest": 4}, "shares_of_the_lowest_empty_state_percent": {"C 2p": 66, "N 2p": 24, "Cl 3p": 4, "O 2p": 1, "the rest": 5}}, "ground_state": {"method": "r²SCAN+rVV10", "program": "our DFT code", "energy_above_hull_meV_per_atom": 221, "magnetic_order": "none"}, "notes_on_the_results": {"notes": ["What a shell has below the lowest energy that is counted, as in the 2s bands of N, O and F, is left out, so its count can be short. That limit may run through a band here, so the marks and centres of H 1s and N 2p may depend on it."]}, "run_times": {"this_property": ["Our DFT code, r²SCAN+rVV10 single point with density of states (52 atoms, 48 k-points, 392-point k-mesh for the density of states): 3.1 min on 16 vCPUs (Intel Xeon)."]}}